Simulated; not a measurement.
{"material": "amorphous In₀.₈Ti₀.₂O₁.₆ on GaN", "family": "amorphous insulators on GaN and silicon carbide", "design": {"channel": "GaN", "host": "In", "guest": "Ti", "share": 0.2, "nitrogen": 0}, "what": "one cell of amorphous In₀.₈Ti₀.₂O₁.₆", "formula": "In36Ti9O72", "method": "Quenched from the melt with the learned potential PET-MAD, which also gave the vibrations, and relaxed with its cell in r²SCAN (our DFT code). The gap with vibrations is from one snapshot, so its difference from the gap at rest is noisy. A gap is at Γ. It passes over one filled level for every 20 anions, and up to as many empty ones that are spread over fewer than ten atoms. The optical permittivity is from r²SCAN in VASP.", "check_against_measurements": {"summary": "Barriers for holes were compared with 18 photoemission values from three groups, mostly of simple oxides on GaN. A change of insulator within one group's values was 0.63 eV off, against 1.03 eV for predicting no change, but among the metal oxides alone it was hardly better than predicting no change. Barriers for electrons failed the same check (1.6 eV off, no better than no change), and oxynitrides, the interface's own dipole and the other properties are unchecked.", "properties": {"barrier for holes": {"bar": "missed, with an error in a change of 0.63 eV, where 0.5 was allowed and predicting no change gives 1.03", "least_change_taken_as_resolved": "0.65 eV"}}, "failed": {"barrier for electrons": "an error in a change of 1.63 eV, against a bar of 0.50 and 1.60 for predicting no change"}}, "known_limit": "Against 12 measured cases on GaN and SiC, ten of this method's conduction edges were within about 0.8 eV, as often high as low. MgO's was about 3 eV too low, and that of an oxide of Al and Ti 1.5 eV too high. So a change in the barrier for electrons between insulators was no better than predicting none.", "caveats": ["By our own rule, a cell is partly crystallised if its cations' strongest Bragg peak is over half a perfect crystal's. Glassy ones have 0.15 to 0.4 of it, and some lie between.", "The hybrid's gaps of these glasses can miss those of real films by about 2 eV either way. Silica's is 9.9 eV against a measured 8.9 (Afanas'ev and Stesmans, 2000), and MgO's barriers on GaN are 2.3 eV for holes and 0.1 for electrons, against a measured 1.2 and 2.8 (Supardan and colleagues, 2019)."], "quench_ps": 15.0, "partly_crystallised": false, "density_g_cm3": 6.111, "optical_permittivity_zz": 4.463, "gap_ev": {"r2scan": 1.928, "hse06": 2.906, "dielectric_dependent_pbe0": 3.397, "dielectric_dependent_pbe0_with_vibrations": 3.196}, "cations": {"In": {"anions_around": 5.5, "median_bond_angstrom": 2.158}, "Ti": {"anions_around": 5.333, "median_bond_angstrom": 1.912}}, "largest_force_left_ev_angstrom": 0.056, "structure_from_learned_potential": {"lattice_angstrom": [[11.588, 0.0, 0.0], [0.0, 11.588, 0.0], [0.0, 0.0, 11.588]], "sites_fractional": [["O", 0.5094, 0.7787, 0.3222], ["O", 0.7391, 0.4854, 0.255], ["O", 0.8049, 0.4498, 0.0139], ["O", 0.8907, 0.6501, 0.4402], ["In", 0.0127, 0.5699, 0.3432], ["In", 0.8151, 0.331, 0.4616], ["In", 0.9979, 0.8338, 0.7493], ["In", 0.4196, 0.935, 0.3495], ["O", 0.1057, 0.2234, 0.25], ["O", 0.0307, 0.6012, 0.9399], ["O", 0.5851, 0.0318, 0.3758], ["In", 0.1657, 0.3696, 0.1344], ["Ti", 0.1729, 0.8009, 0.2308], ["O", 0.2716, 0.0837, 0.022], ["In", 0.4746, 0.6862, 0.4975], ["In", 0.8995, 0.8739, 0.2998], ["In", 0.6495, 0.4127, 0.6841], ["O", 0.0367, 0.9437, 0.5938], ["O", 0.9915, 0.0353, 0.3423], ["In", 0.3515, 0.293, 0.5913], ["O", 0.186, 0.1619, 0.4862], ["In", 0.9521, 0.1423, 0.1873], ["O", 0.3416, 0.137, 0.6864], ["In", 0.3497, 0.122, 0.8636], ["O", 0.938, 0.5755, 0.1755], ["O", 0.6907, 0.5545, 0.7935], ["In", 0.0334, 0.3309, 0.6696], ["Ti", 0.4072, 0.0651, 0.1108], ["O", 0.4919, 0.6721, 0.6891], ["O", 0.6653, 0.3459, 0.8576], ["O", 0.9943, 0.4934, 0.7321], ["O", 0.8187, 0.9153, 0.456], ["O", 0.7715, 0.4816, 0.5546], ["In", 0.2129, 0.6609, 0.9489], ["O", 0.5787, 0.3207, 0.3033], ["O", 0.9781, 0.0675, 0.0232], ["O", 0.6732, 0.2744, 0.5808], ["O", 0.4349, 0.2729, 0.9113], ["O", 0.5908, 0.0535, 0.6384], ["In", 0.4377, 0.9413, 0.6695], ["In", 0.1345, 0.9708, 0.9828], ["In", 0.7182, 0.0088, 0.7645], ["O", 0.0807, 0.7031, 0.628], ["Ti", 0.5804, 0.4614, 0.2349], ["O", 0.148, 0.9459, 0.168], ["O", 0.1175, 0.0692, 0.8129], ["O", 0.9675, 0.2861, 0.8273], ["O", 0.2699, 0.9057, 0.6109], ["In", 0.9092, 0.0604, 0.5133], ["O", 0.7391, 0.1047, 0.9222], ["In", 0.4089, 0.2588, 0.3103], ["In", 0.6806, 0.1437, 0.2546], ["Ti", 0.8643, 0.4077, 0.1711], ["O", 0.8087, 0.2584, 0.1787], ["O", 0.4632, 0.4281, 0.6706], ["O", 0.7606, 0.1636, 0.4194], ["O", 0.2392, 0.4858, 0.013], ["O", 0.1133, 0.8185, 0.8898], ["In", 0.6548, 0.8638, 0.4174], ["In", 0.4472, 0.706, 0.1631], ["O", 0.6046, 0.8683, 0.7869], ["In", 0.4023, 0.4112, 0.0266], ["O", 0.06, 0.7633, 0.3405], ["In", 0.1729, 0.0652, 0.3243], ["O", 0.3293, 0.2953, 0.1512], ["O", 0.4238, 0.9173, 0.1478], ["O", 0.4847, 0.8716, 0.5144], ["O", 0.2986, 0.6299, 0.5005], ["In", 0.9403, 0.1137, 0.8441], ["O", 0.4653, 0.2005, 0.4829], ["O", 0.3655, 0.9378, 0.8293], ["O", 0.8037, 0.0226, 0.1959], ["In", 0.7249, 0.6038, 0.4003], ["In", 0.4914, 0.8699, 0.9412], ["O", 0.6085, 0.6255, 0.1202], ["O", 0.6536, 0.8558, 0.0436], ["In", 0.1839, 0.5509, 0.6335], ["O", 0.8523, 0.7363, 0.7035], ["O", 0.5876, 0.3944, 0.0723], ["O", 0.4984, 0.0532, 0.9663], ["O", 0.8492, 0.0972, 0.6808], ["O", 0.6572, 0.715, 0.5301], ["In", 0.9166, 0.5986, 0.6093], ["In", 0.5981, 0.2134, 0.9743], ["Ti", 0.722, 0.7329, 0.1154], ["In", 0.8122, 0.9609, 0.0239], ["In", 0.9595, 0.4421, 0.9111], ["In", 0.6756, 0.7179, 0.7156], ["O", 0.9013, 0.8246, 0.1221], ["O", 0.9975, 0.3617, 0.0788], ["O", 0.3072, 0.3662, 0.4208], ["Ti", 0.9623, 0.6785, 0.061], ["In", 0.3124, 0.5351, 0.3421], ["O", 0.1207, 0.7221, 0.1045], ["O", 0.2782, 0.5907, 0.7845], ["In", 0.1573, 0.814, 0.509], ["O", 0.2934, 0.7015, 0.2591], ["O", 0.3821, 0.7332, 0.9962], ["O", 0.5399, 0.1591, 0.1475], ["O", 0.2408, 0.9001, 0.3702], ["O", 0.208, 0.3698, 0.6655], ["In", 0.1801, 0.0558, 0.6412], ["Ti", 0.6638, 0.4782, 0.9434], ["O", 0.9684, 0.2491, 0.525], ["O", 0.9305, 0.3916, 0.3284], ["O", 0.4946, 0.5262, 0.9086], ["Ti", 0.6076, 0.1462, 0.5131], ["O", 0.5493, 0.549, 0.3832], ["O", 0.3506, 0.0911, 0.2771], ["In", 0.1107, 0.3234, 0.4104], ["Ti", 0.43, 0.5529, 0.7688], ["O", 0.067, 0.4818, 0.5057], ["O", 0.7458, 0.7592, 0.2813], ["O", 0.153, 0.4736, 0.2836], ["O", 0.8747, 0.9334, 0.8506], ["O", 0.8097, 0.674, 0.9994], ["O", 0.4242, 0.5128, 0.1981]]}, "structure_after_r2scan": {"lattice_angstrom": [[11.725, 0.045, 0.068], [0.045, 11.654, 0.111], [0.068, 0.111, 11.368]], "sites_fractional": [["O", 0.509, 0.7784, 0.3201], ["O", 0.7403, 0.4804, 0.26], ["O", 0.8036, 0.4552, 0.0144], ["O", 0.8926, 0.6507, 0.4358], ["In", 0.0169, 0.5687, 0.3412], ["In", 0.8172, 0.3284, 0.464], ["In", 0.9933, 0.8317, 0.7519], ["In", 0.4189, 0.9336, 0.3497], ["O", 0.1028, 0.22, 0.2444], ["O", 0.0312, 0.6039, 0.9372], ["O", 0.585, 0.0334, 0.3778], ["In", 0.1652, 0.3657, 0.1287], ["Ti", 0.1759, 0.7986, 0.2292], ["O", 0.2725, 0.0878, 0.0196], ["In", 0.476, 0.684, 0.4956], ["In", 0.9016, 0.8658, 0.3066], ["In", 0.648, 0.4156, 0.6817], ["O", 0.0359, 0.9435, 0.5958], ["O", 0.9919, 0.0289, 0.3416], ["In", 0.3553, 0.2997, 0.5944], ["O", 0.1815, 0.1573, 0.4795], ["In", 0.9487, 0.139, 0.1884], ["O", 0.3362, 0.1405, 0.6831], ["In", 0.3552, 0.1278, 0.8609], ["O", 0.9349, 0.5764, 0.1756], ["O", 0.6917, 0.5548, 0.7929], ["In", 0.0378, 0.3298, 0.6719], ["Ti", 0.4063, 0.0692, 0.1096], ["O", 0.4929, 0.674, 0.6894], ["O", 0.6677, 0.3464, 0.8567], ["O", 0.9966, 0.4935, 0.73], ["O", 0.8164, 0.9131, 0.4608], ["O", 0.7758, 0.4807, 0.5552], ["In", 0.2123, 0.6619, 0.9489], ["O", 0.5783, 0.3183, 0.3052], ["O", 0.9768, 0.0666, 0.0228], ["O", 0.6707, 0.2764, 0.5801], ["O", 0.4377, 0.2768, 0.9087], ["O", 0.5862, 0.0549, 0.6431], ["In", 0.4353, 0.9395, 0.6701], ["In", 0.1359, 0.9763, 0.9765], ["In", 0.7148, 0.006, 0.7671], ["O", 0.0797, 0.7024, 0.6286], ["Ti", 0.583, 0.4604, 0.2397], ["O", 0.1521, 0.9434, 0.1629], ["O", 0.1097, 0.0757, 0.8099], ["O", 0.9635, 0.2875, 0.8303], ["O", 0.27, 0.9094, 0.6095], ["In", 0.9075, 0.0581, 0.5127], ["O", 0.7393, 0.1048, 0.9229], ["In", 0.4101, 0.256, 0.3106], ["In", 0.6805, 0.1447, 0.2545], ["Ti", 0.8663, 0.4072, 0.1728], ["O", 0.8105, 0.2586, 0.1788], ["O", 0.4644, 0.4324, 0.6684], ["O", 0.7624, 0.1632, 0.4206], ["O", 0.2415, 0.4857, 0.0107], ["O", 0.1123, 0.8213, 0.8897], ["In", 0.6544, 0.8653, 0.4168], ["In", 0.4493, 0.6996, 0.164], ["O", 0.6016, 0.8667, 0.7886], ["In", 0.4039, 0.4119, 0.0275], ["O", 0.0642, 0.7621, 0.3428], ["In", 0.1719, 0.0621, 0.3182], ["O", 0.3285, 0.294, 0.151], ["O", 0.4237, 0.9209, 0.1435], ["O", 0.485, 0.869, 0.5153], ["O", 0.3045, 0.6222, 0.503], ["In", 0.9325, 0.1159, 0.8426], ["O", 0.466, 0.2015, 0.4856], ["O", 0.3633, 0.9421, 0.8331], ["O", 0.8013, 0.0222, 0.1992], ["In", 0.728, 0.603, 0.4009], ["In", 0.4887, 0.8736, 0.9468], ["O", 0.6118, 0.6239, 0.1197], ["O", 0.6535, 0.8565, 0.0446], ["In", 0.182, 0.5506, 0.6352], ["O", 0.8506, 0.7354, 0.7048], ["O", 0.5873, 0.394, 0.0731], ["O", 0.5003, 0.0571, 0.9623], ["O", 0.8424, 0.0972, 0.6795], ["O", 0.6575, 0.7138, 0.5293], ["In", 0.9167, 0.6009, 0.6091], ["In", 0.5989, 0.2143, 0.9722], ["Ti", 0.7219, 0.7332, 0.1149], ["In", 0.8132, 0.9602, 0.0276], ["In", 0.9559, 0.4467, 0.9092], ["In", 0.6748, 0.7191, 0.7171], ["O", 0.9027, 0.8242, 0.1257], ["O", 0.9971, 0.3666, 0.0777], ["O", 0.3058, 0.3621, 0.4211], ["Ti", 0.9623, 0.6808, 0.0594], ["In", 0.3084, 0.5305, 0.3425], ["O", 0.12, 0.7179, 0.1066], ["O", 0.2784, 0.5957, 0.7835], ["In", 0.1565, 0.818, 0.512], ["O", 0.2946, 0.6981, 0.2592], ["O", 0.382, 0.7329, 0.9973], ["O", 0.539, 0.1595, 0.1481], ["O", 0.2419, 0.8976, 0.3676], ["O", 0.2095, 0.3706, 0.671], ["In", 0.1783, 0.0575, 0.6399], ["Ti", 0.6636, 0.4775, 0.9436], ["O", 0.9698, 0.2485, 0.5282], ["O", 0.9334, 0.3903, 0.3284], ["O", 0.4958, 0.5271, 0.9075], ["Ti", 0.6072, 0.1478, 0.515], ["O", 0.5538, 0.5479, 0.3848], ["O", 0.3509, 0.0898, 0.2777], ["In", 0.1105, 0.3194, 0.4078], ["Ti", 0.4285, 0.5556, 0.7679], ["O", 0.0718, 0.4804, 0.5034], ["O", 0.7438, 0.7592, 0.2822], ["O", 0.1538, 0.4696, 0.2789], ["O", 0.8715, 0.9322, 0.8513], ["O", 0.8132, 0.6817, 0.9964], ["O", 0.4271, 0.5103, 0.2009]]}, "run_times": ["r²SCAN and HSE06 on the channel's crystal in our DFT code (4 atoms): 11 s on 16 vCPUs (Intel Xeon).", "melt, quench and vibrations of the glass with PET-MAD, 6 runs (117 atoms): 2,919 to 3,316 s each on 4 vCPUs (AMD EPYC).", "r²SCAN relaxation of the glass in our DFT code, 6 runs (117 atoms): 172 to 987 s each on 16 vCPUs (AMD EPYC, Intel Xeon).", "levels of the glass in our DFT code, once with HSE06 and twice with dielectric-dependent PBE0, 6 runs (117 atoms): 412 to 1,124 s each on 16 vCPUs (AMD EPYC, Intel Xeon).", "melt and quench of the insulator on the channel with PET-MAD, 10 runs (294 atoms): 787 to 2,354 s each on 16 vCPUs (AMD EPYC, Intel Xeon).", "r²SCAN relaxation of the stack in our DFT code, 10 runs (384 atoms): 371 to 877 s each on 16 vCPUs (AMD EPYC, Intel Xeon)."]}